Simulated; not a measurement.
{"formula": "Zr2TcTl", "space_group": "P4/mmm", "property": "electric field gradients and quadrupole couplings", "method": {"name": "r²SCAN", "program": "dft", "known_error": "In our tests on 74 crystals, 83 quadrupole couplings of various elements lay typically 10% from the measured ones, and within 25% four times in five, though small ones can be far off."}, "notes": ["The gradients are for atoms at rest. Vzz is the tensor's principal value of largest size. A coupling is the size of eQVzz/h, for the isotope's tabulated quadrupole moment Q (Stone, IAEA, INDC(NDS)-0833, 2021).", "Spin–orbit coupling is left out, which can move the gradients at and beside Tl. In our tests it moved some heavy elements' by next to nothing, and Bi's in Bi₂Se₃ by over half.", "We haven't compared a gradient at Tl with measurement, so the known error doesn't cover it."], "caution": "Some of these results are doubtful; see the notes after them.", "structure": {"cell": {"a": 3.342, "c": 7.271}, "sites": [["Zr", "2g", 0, 0, 0.2145], ["Tc", "1c", 0.5, 0.5, 0], ["Tl", "1d", 0.5, 0.5, 0.5]], "relaxed_in": "r²SCAN", "starting_structure": "a calculated one from the Alexandria database"}, "values": {"sites": {"Zr": {"Vzz_1e21_V_per_m2": 1.73, "asymmetry": 0.0, "isotope": "91Zr", "quadrupole_coupling_size_MHz": 7.37, "highest_NQR_line_MHz": 2.21}, "Tc": {"Vzz_1e21_V_per_m2": 9.24, "asymmetry": 0.0, "Vzz_axis": "along c", "isotope": "99Tc", "quadrupole_coupling_size_MHz": 28.8, "highest_NQR_line_MHz": 4.8}, "Tl": {"Vzz_1e21_V_per_m2": -3.92, "asymmetry": 0.0}}}, "ground_state": {"method": "r²SCAN", "program": "dft", "energy_above_hull_meV_per_atom": 0, "magnetic_order": "none"}, "notes_on_the_results": {"notes": ["By Löwdin's projections, Tc's d orbitals hold 6.24 electrons, and dxy + dx²−y² − (dxz + dyz)/2 − dz² is −0.06, with z along the axis of Vzz. These counts move charge from anions to cations, so they compare only between sites with like neighbours, and to about 0.03 electron. A positive imbalance makes Vzz more positive, but uneven p orbitals, which aren't counted, often outweigh it.", "At Zr and Tl, a coarser mesh of k-points may change the gradient by up to a quarter, or by 0.04 × 10²¹ V/m² where it is small."]}, "run_times": {"this_property": ["r²SCAN single point with electric field gradients (4 atoms, 12,500 k-points): 26 s on 16 vCPUs (Intel Xeon).", "r²SCAN single point with electric field gradients (4 atoms, 4,624 k-points): 32 s on 4 vCPUs (Intel Xeon).", "r²SCAN single point (4 atoms, 2,700 k-points): 51 s on 4 vCPUs (Intel Xeon).", "Together these used 12 vCPU-minutes."]}}